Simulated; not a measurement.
{"formula": "NaCa2IO6", "space_group": "P2_1/c", "property": "point defect", "of": {"defect": "interstitial Na"}, "method": {"name": "DD-RSH-CAM supercell at one k-point, with the atoms held where r²SCAN left them after a search in PBEsol, and corrected for its size", "program": "VASP 6.6.1, with our DFT code for the band gap and the permittivities, and pydefect 0.10.1 for the correction"}, "notes": ["Charges from +1 to −1 were calculated, in a supercell of 80 atoms whose images lie 11.0 Å apart. There, at one mean-value k-point, away from Γ, VASP relaxed seven defect structures with PBEsol, and then, with r²SCAN, the best at each charge that the defect held. A relaxation stops, often at its first step in the second functional, once it is predicted to gain under 4 meV more in the first or 8 meV in the second, and that gain is counted. One that runs out of steps may have up to 50 meV left. The size correction (after Kumagai and Oba) uses a static permittivity of 8.8 to 12.4 by axis.", "Only its likeliest places were calculated, so a lower one may have been missed. Only the nearest neighbours are listed, so longer bonds may be left out.", "In our tests on nine oxides of Zn, Cd or main-group metals, DD-RSH-CAM's gap was always wider than the measured one, by 0.7 eV on average. So this gap may be too wide, and levels may lie nearer one edge or both than is given.", "The remaining notes are on the crystal's structure and ground state.", "The gap in r²SCAN is typically 20 to 30% too narrow, by our tests."], "caution": "Some of these results are doubtful; see the notes after them.", "values": {"host_band_gap_eV": 7.09, "stable_charges": [1], "further_charges_may_be_stable": true, "transition_levels": []}, "structure": {"cell": {"a": 5.517, "b": 5.797, "c": 9.566, "beta": 124.07}, "sites": [["Na", "2a", 0, 0, 0], ["Ca", "4e", 0.2246, 0.0593, 0.7436], ["I", "2d", 0.5, 0, 0.5], ["O", "4e", 0.1769, 0.1749, 0.4543], ["O", "4e", 0.2636, 0.7333, 0.4276], ["O", "4e", 0.3933, 0.0565, 0.2789]], "relaxed_in": "r²SCAN", "starting_structure": "a calculated one from the Materials Project"}, "ground_state": {"method": "r²SCAN", "program": "our DFT code", "energy_above_hull_meV_per_atom": 0, "magnetic_order": "none"}, "notes_on_the_results": {"notes": ["VASP then ran DD-RSH-CAM on two of the defect's structures and on the perfect cell, with the atoms held. Those are the states that were stable in r²SCAN or might become so, and the hybrid hasn't tested any other charge. The valence-band top is the perfect cell's highest level, moved by r²SCAN's step from its k-point to the true top, and the gap of 7.1 eV is DD-RSH-CAM's by our DFT code. These values leave out spin–orbit coupling, which hardly changes the ground state's gap. DD-RSH-CAM's share of exact exchange falls from 100% at short range to 32% at long range, which is the inverse of the crystal's electronic permittivity, and is half way between at 0.3 Å.", "The study in r²SCAN has these doubts. A charge more negative than 0 would be unusual for this defect, and isn't counted. Whether a charge more negative than +1 is stable isn't known, since that turns on an energy that this method can't give. The hybrid ran only on its structures, so a level beside a charge of −1 isn't settled here either.", "As the Fermi level rises through the gap, the defect's charge seems to go from +1 to −1. (+1/−1) isn't settled: at a charge of 0, the search for a trapped electron found only one that has at most a quarter of its orbital on any one atom, and whose depth this method can't give. Such a carrier can still be a small polaron that one atom shares with its neighbours. By r²SCAN or r²SCAN+rVV10, with the self-interaction taken out, most that we examined had over two thirds of their orbital on seven atoms. Whatever that state's energy, the charges +1 and −1 cross 6.01 eV above the valence-band top and 1.08 eV below the conduction-band bottom, so the donor level is at least that deep. The charge of −1 may not be stable at all, since the state at a charge of 0 may lie lower.", "Counting from the valence-band top, the study from r²SCAN's energies, in HSE06's gap of 4.9 eV, has (+1/−1) unsettled at 4.07 eV. Not all of that study's levels are settled.", "At a charge of +1, it has 4 O at 2.08 to 2.38 Å, and one Na atom has moved 1.2 Å away from it. At a charge of −1, it has 5 O at 2.08 to 2.43 Å and 1 Na at 2.46 Å, and one Na atom has moved 0.9 Å away from it.", "At a charge of −1, DD-RSH-CAM leaves a force of 1.1 eV/Å, net of any in the perfect cell, on an atom, so that state might gain up to some tenths of an eV by relaxing.", "At a charge of −1 the defect has more electrons than its kind usually holds. The extra electrons may be trapped on the host's atoms beside it, and no run shows whether they would be lower if trapped far away."], "on_the_method": {"known_error": "This sort of defect wasn't checked systematically, but donors' levels deeper than 0.1 eV were 0.4 eV from measured ones on average, and anion vacancies' 0.2 eV."}}, "run_times": {"this_property": ["Our DFT code, r²SCAN DFPT permittivity and Born charges with their ground state (20 atoms, 36 k-points, further k-points of its own for the field's response): 15 s on 16 vCPUs (AMD EPYC).", "Our DFT code, RPA@r²SCAN dielectric matrix at one q-point with its ground state (20 atoms, 2 k-points, 1,057 empty bands, 150 eV screening cutoff): 46 s on 16 vCPUs (Intel Xeon).", "Our DFT code, DD-RSH-CAM single point (20 atoms, 24 k-points): 83 s on 16 vCPUs (Intel Xeon).", "Our DFT code, DD-RSH-CAM's screened stand-in single point with band energies (20 atoms, 24 k-points, bands at 3 k-points): 80 s on 16 vCPUs (Intel Xeon).", "Our DFT code, r²SCAN single point (20 atoms, 36 k-points): 14 s on 4 vCPUs (Intel Xeon).", "Our DFT code, HSE06 single point with band energies (20 atoms, 24 k-points, bands at 3 k-points): 67 s on 16 vCPUs (Intel Xeon).", "Our DFT code, r²SCAN single point with band energies (20 atoms, 72 k-points, bands at 4 k-points): 19 s on 4 vCPUs (Intel Xeon).", "Our DFT code, r²SCAN DFPT Γ-point phonons, permittivity and Born charges with their ground state (20 atoms, 36 k-points, further k-points of its own for the field's response): 41 s on 16 vCPUs (AMD EPYC).", "pydefect, finite-size charge corrections, 15 runs: 2 to 3 s each on 4 vCPUs (AMD EPYC), summing to 40 s.", "Its runs, timed or not, include those on the perfect crystal, and the semilocal search for the defect's structures."]}}